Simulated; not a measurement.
{"formula": "Cs2LaCeS4", "space_group": "P2/m", "property": "magnetic ground state among collinear orders", "method": {"name": "r²SCAN+rVV10", "program": "dft", "known_error": "On compounds of Ce, Yb and the actinides in our tests, it told rightly whether a magnet has a net moment or is an antiferromagnet in 29 of 41, and gave moments to 30 of 43 that have no magnetic order. Its competing phases and elements may have used any of our builds. Put on one zero, their energies agreed within 0.13 meV per atom in nine of ten, but about one magnetic run in fifty ended in another state."}, "notes": ["The moments are spins alone, and a site's is that within a sphere whose radius is about 0.4 of its atom's shortest bond.", "r²SCAN leaves the 4f electron of trivalent Ce at the Fermi level, which can make an insulator a metal. A partly filled 4f shell has several states in r²SCAN, and a calculation can end in one that is up to 0.1 eV per atom above the lowest.", "Beside the open 4f shell of trivalent Ce, Eu or Yb, the gap in r²SCAN+rVV10 usually opens at the 4f levels, and was 4 to 8 times too narrow in our tests on five oxides.", "The moment on Ce is the spin alone, without the orbital moment, which opposes the spin and is usually larger."], "caution": "Some of these results are doubtful; see the notes after them.", "structure": {"cell": {"a": 7.42, "b": 4.285, "c": 8.398, "beta": 107.15}, "sites": [["Cs", "1a", 0, 0, 0], ["Cs", "1e", 0.5, 0.5, 0], ["La", "1f", 0, 0.5, 0.5], ["Ce", "1g", 0.5, 0, 0.5], ["S", "2m", 0.232, 0, 0.6889], ["S", "2n", 0.273, 0.5, 0.312]], "relaxed_in": "r²SCAN+rVV10", "starting_structure": "a calculated one from the Alexandria database"}, "values": {"magnetic_order": "ferromagnetic", "kind_of_order_is_decided_in_this_method": false, "net_moment_μB_per_formula_unit": 1.0, "magnetisation_T": 0.046, "site_moments_μB": {"Ce": 1.0}, "list_of_orders": [{"order": "spins opposed in all of the Ce–Ce pairs at 4.29 Å, none at 7.42 Å and none at 8.40 Å", "energy_meV_per_magnetic_atom": -0.3}, {"order": "spins opposed in all of the Ce–Ce pairs at 4.29 Å, none at 7.42 Å and all at 8.40 Å", "energy_meV_per_magnetic_atom": -0.3}, {"order": "spins opposed in all of the Ce–Ce pairs at 4.29 Å, all at 7.42 Å and none at 8.40 Å", "energy_meV_per_magnetic_atom": -0.1}, {"order": "spins opposed in all of the Ce–Ce pairs at 4.29 Å, all at 7.42 Å and all at 8.40 Å", "energy_meV_per_magnetic_atom": -0.1}, {"order": "parallel spins", "energy_meV_per_magnetic_atom": 0}]}, "ground_state": {"method": "r²SCAN+rVV10", "program": "dft", "energy_above_hull_meV_per_atom": 3}, "notes_on_the_results": {"notes": ["By their coarse meshes of k-points, the list's energies can be several meV off.", "The lowest orders that were compared lie within 1 meV per magnetic atom of each other, so in this method the crystal would order only below about 10 K, if at all, unless other pairs of spins couple more strongly.", "The magnetic order is undecided, since the lowest states are too close to rank with confidence. One of them has opposed spins and no net moment, and the values are for another.", "This is the lowest state found from nine collinear starts. The list's distances and energies, per Ce, are from rougher runs with fewer k-points, on the structure relaxed from parallel spins. With the full k-points, and relaxed only where that promised a gain, the best other state lies 0.1 meV per Ce higher. The gap depends on the order: in r²SCAN+rVV10 and on the same k-points, another state, with opposed spins and no net moment, has a gap that is 0.06 eV wider. The list leaves out further states, from −0.1 up."]}}